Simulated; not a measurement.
{"what": "The least recoil energy that knocks AlH off a surface, as in sputtering and in the ion step of plasma atomic layer etching", "surface": "bare Al(111), then modified (added H: 4 in the cell, or 4.8 per nm²)", "kick": "It's given to the group AlH, led by its Al, along the outward normal.", "series": "Other records change the material, its ending, the modifier, its coverage, the kicked atoms or the angle.", "method": "Born–Oppenheimer molecular dynamics in plane-wave PAW DFT, with r²SCAN in VASP, a cutoff of 400 eV and no dipole correction. It has a shifted 2×2 mesh, Gaussian smearing of 0.2 eV, whose free energy it follows, and the PAW files Al and H.", "search": "The kicked atoms are given one common velocity, and the rest start still, at 0 K. Velocity Verlet moves them on VASP's forces, with no thermostat and a time step that keeps each move under about 0.1 Å. As bonds stretch, the electrons are solved again from spin-polarised starts, and a lower state is taken. A trial near the threshold then goes back to about where that state became the lower. The energy that it still gains is added to the outward motion of the kicked atoms and their ligands. A trial ends once the leading atom has turned back, or has come clear, with whatever it carries, by 2.5 Å more than the covalent radii's sum and at least 4 Å, or by 0.8 Å less once it's over the whole slab and pulled by under 0.2 eV/Å. One that does neither in 1.6 ps or 700 steps, or that nears the slab's next image, counts as not leaving. One that is clear counts as leaving if it has energy to spare. That is its kinetic energy along the normal, less the binding that remains and the numerical drift of the total energy, of which a hot molecule, or one with atoms that weren't kicked, is charged only its rise's share. The binding comes from the slab and the fragment calculated apart, each neutral and as it stands. Kicks are tried until one that takes it off and one that doesn't lie within 6%. That assumes that a stronger kick never does less, which can fail where the atom runs into others or can take them with it. Where that seemed likely, a weaker kick was tried too.", "limits": "This is one site and one direction, and counts only the first flight. What leaves is taken to be neutral, and the electrons stay in their lowest state that was found. Their total spin is free to change, which a real flight may be too quick for, and would then cost more. There are no vibrations, which would spread the threshold, and no spin–orbit coupling, which would lower it for a heavy open-shell atom. It isn't the ion energy at which sputtering begins, since an ion passes on only part of its energy, and that has to be turned outwards.", "check_against_measurements": "Three thresholds in r²SCAN were checked against electron-beam damage. A threshold's largest part is the energy to free an atom, which was checked by 24 elements' cohesive energies, without zero-point or spin–orbit terms. In r²SCAN those are a mean of 0.36 eV (6%) off, and the differences between elements 0.51 eV (25%), of which 94% have the right sign. The three thresholds meet the marks that were set beforehand, but those differences miss theirs, of 20%, so a comparison between elemental solids is rough. Al's own cohesive energy is 3.61 eV, 6.5% over the measured one (Kittel, 2005). Its bonds to other elements weren't checked.", "slab": "Al₆₀H₄, over 83 Å². The slab was cut from the bulk crystal, with 5 atomic layers. The lowest 2 are held at the bulk's places. The modified layer is the lowest, in r²SCAN+rVV10 in our DFT code, of those that learned potentials proposed after 8,167 trial structures. A plasma leaves a layer that is less ordered, and often thicker. Its lattice is r²SCAN+rVV10's, from our DFT code. Its free atoms were relaxed in r²SCAN in VASP, to a largest force of 0.03 eV/Å.", "threshold_in_r²SCAN": {"eV": 1.69, "between_eV": [1.636, 1.689], "found": "where the spare energy vanishes, by interpolation", "the_Al_leaves_just_above_it_as": "AlH₃"}, "the_kicked_atoms": {"about": "In r²SCAN, before the kick. Bonds are judged by distance, up to 1.25 times the covalent radii's sum, but none is counted between a compound's cations, and only one for an H on a non-metal. Bader's charges scatter by about 0.1 e between like atoms.", "kicked_mass_Da": 28.0, "depth_of_the_Al_under_the_highest_atom_Å": 1.49, "bonds_to_the_rest_Å": {"Al–Al": [2.6, 2.76, 2.78], "Al–H": [1.7, 1.7]}, "bonds_within_the_group_Å": {"Al–H": [1.58]}, "Bader_charges_e": {"the_kicked_Al": 1.67, "the_whole_group": 1.0, "mean_of_the_atoms_that_hold_it": {"Al": 0.31, "H": -0.85}}}, "frozen_removal_energy": {"about": "The energy to take the kicked atoms far away with every atom frozen, theirs and the slab's, as single points on the r²SCAN structure. The slab and the free atoms are each neutral, and each the lowest that a few starting spins led to. The other methods start from r²SCAN's electronic states, and only rVV10 has long-range dispersion. Nothing relaxes, so it's more than a desorption energy.", "eV": {"r²SCAN": 3.84, "r²SCAN+rVV10": 3.97, "PBEsol": 3.78, "RPBE": 3.21}, "the_methods": "agree that it costs energy", "spread_eV": 0.76, "spread_%_of_r²SCAN's": 19.8, "moments_in_r²SCAN_μB": {"free AlH": 0, "the slab that is left": 0.04}}, "trials_in_r²SCAN": [{"kick_eV": 1.636, "outcome": "AlH₃ comes clear, but would fall back", "after_fs": 178, "steps_calculated": 82, "highest_rise_of_the_group's_centre_Å": 1.98, "kinetic_energy_along_the_normal_eV": 0.02, "binding_that_remains_eV": 0.12, "spare_eV": -0.1, "drift_of_the_total_energy_%_of_the_kick": 0.0}, {"kick_eV": 1.689, "outcome": "AlH₃ leaves", "after_fs": 182, "steps_calculated": 84, "highest_rise_of_the_group's_centre_Å": 2.24, "kinetic_energy_along_the_normal_eV": 0.07, "binding_that_remains_eV": 0.07, "spare_eV": 0.01, "drift_of_the_total_energy_%_of_the_kick": 0.0}, {"kick_eV": 1.743, "outcome": "AlH₃ leaves", "after_fs": 168, "steps_calculated": 78, "highest_rise_of_the_group's_centre_Å": 2.33, "kinetic_energy_along_the_normal_eV": 0.12, "binding_that_remains_eV": 0.04, "spare_eV": 0.08, "drift_of_the_total_energy_%_of_the_kick": -0.2}, {"kick_eV": 1.858, "outcome": "AlH₃ leaves", "after_fs": 144, "steps_calculated": 68, "highest_rise_of_the_group's_centre_Å": 2.41, "kinetic_energy_along_the_normal_eV": 0.21, "binding_that_remains_eV": 0.04, "spare_eV": 0.16, "drift_of_the_total_energy_%_of_the_kick": 1.5}, {"kick_eV": 2.044, "outcome": "AlH₃ leaves", "after_fs": 97, "steps_calculated": 47, "highest_rise_of_the_group's_centre_Å": 2.13, "kinetic_energy_along_the_normal_eV": 0.39, "binding_that_remains_eV": 0.14, "spare_eV": 0.25, "drift_of_the_total_energy_%_of_the_kick": 0.1}, {"kick_eV": 3.406, "outcome": "AlH₃ leaves", "after_fs": 49, "steps_calculated": 27, "highest_rise_of_the_group's_centre_Å": 1.87, "kinetic_energy_along_the_normal_eV": 1.83, "binding_that_remains_eV": 0.12, "spare_eV": 1.71, "drift_of_the_total_energy_%_of_the_kick": 0.2}, {"kick_eV": 5.677, "outcome": "AlH₃ leaves", "after_fs": 33, "steps_calculated": 26, "highest_rise_of_the_group's_centre_Å": 1.8, "kinetic_energy_along_the_normal_eV": 3.89, "binding_that_remains_eV": 0.09, "spare_eV": 3.79, "drift_of_the_total_energy_%_of_the_kick": 0.1}], "the_slowest_flight_that_left": {"about": "In r²SCAN, after the kick of 1.689 eV. The rise, the kinetic energy and the pull are along the normal, for the centre of mass of the kicked atoms with any ligands that hung on them, less any that have broken away. Their moment is that within the PAW spheres, which hold only part of it.", "columns": ["fs", "rise_Å", "kinetic_energy_eV", "the_cell's_potential_energy_eV", "pull_back_eV_per_Å", "moment_μB"], "rows": [[16.19, 0.51, 1.11, 0.51, 1.56, 0.0], [40.39, 1.03, 0.39, 1.04, 0.56, 0.0], [79.67, 1.51, 0.11, 1.23, 0.31, 0.0], [148.91, 2.0, 0.06, 1.42, -0.4, 0.0]], "hardest_pull_eV_per_Å": 1.69, "at_a_rise_of_Å": 0.73, "as_AlH₃_comes_clear": {"angle_from_the_normal_deg": 9, "kinetic_energy_of_its_sideways_motion_eV": 0.0, "kinetic_energy_of_its_rotation_and_vibration_eV": 0.04, "kinetic_energy_of_the_slab_eV": 0.15, "largest_move_of_an_atom_of_the_slab_Å": 0.23}}, "tests_of_the_method": {"The frozen removal energy in r²SCAN on a shifted 4×4 mesh": {"eV": 3.81, "difference_eV": -0.03, "difference_%": -0.8}}, "structure": {"about": "In Å, with atoms counted from 0.", "cell": [[9.77, 0.0, 0.0], [-4.885, 8.461, 0.0], [0.0, 0.0, 26.9]], "symbols": ["Al", "Al", "Al", "Al", "Al", "Al", "Al", "Al", "Al", "Al", "Al", "Al", "Al", "Al", "Al", "Al", "Al", "Al", "Al", "Al", "Al", "Al", "Al", "Al", "Al", "Al", "Al", "Al", "Al", "Al", "Al", "Al", "Al", "Al", "Al", "Al", "Al", "Al", "Al", "Al", "Al", "Al", "Al", "Al", "Al", "Al", "Al", "Al", "Al", "Al", "Al", "Al", "Al", "Al", "Al", "Al", "Al", "Al", "Al", "Al", "H", "H", "H", "H"], "positions": [[-1.628, 2.82, 2.0], [-1.628, 5.64, 2.0], [-4.071, 7.051, 2.0], [0.814, 1.41, 2.0], [0.814, 4.23, 2.0], [3.256, 0.0, 2.0], [3.256, 2.82, 2.0], [3.256, 5.64, 2.0], [0.814, 7.051, 2.0], [5.699, 1.41, 2.0], [5.699, 4.23, 2.0], [8.141, 0.0, 2.0], [-0.814, 1.41, 4.303], [-0.814, 4.23, 4.303], [-3.256, 5.64, 4.303], [1.628, 0.0, 4.303], [1.628, 2.82, 4.303], [-0.814, 7.051, 4.303], [4.071, 1.41, 4.303], [4.071, 4.23, 4.303], [1.628, 5.64, 4.303], [6.513, 0.0, 4.303], [6.513, 2.82, 4.303], [4.071, 7.051, 4.303], [0.016, -0.003, 6.687], [0.004, 2.804, 6.676], [-2.446, 4.195, 6.645], [-2.458, 7.044, 6.665], [2.444, 1.404, 6.67], [0.002, 5.614, 6.682], [4.872, -0.007, 6.65], [4.87, 2.811, 6.68], [2.45, 4.214, 6.662], [2.447, 7.029, 6.651], [7.333, 1.401, 6.669], [4.871, 5.622, 6.657], [-4.077, 7.03, 9.066], [0.823, 1.419, 9.062], [-1.599, 2.796, 9.071], [-1.636, 5.636, 9.005], [3.248, -0.005, 9.008], [0.824, 4.187, 9.07], [0.793, 7.039, 9.007], [5.694, 1.385, 9.006], [3.222, 2.798, 9.028], [3.252, 5.601, 9.057], [8.139, -0.009, 9.001], [5.695, 4.22, 9.052], [-3.16, 5.619, 11.49], [1.641, 0.015, 11.325], [-0.769, 1.422, 11.388], [-5.026, 5.37, 13.513], [-0.809, 7.079, 11.376], [-0.759, 4.237, 11.366], [1.602, 5.686, 11.325], [6.517, 0.035, 11.356], [4.068, 1.395, 11.313], [4.034, 4.155, 11.327], [4.025, 7.1, 11.461], [6.528, 2.799, 11.307], [-5.28, 4.909, 15.003], [-5.577, 6.95, 13.237], [-3.379, 5.716, 13.257], [-0.217, 2.836, 12.309]], "held_atoms": [0, 1, 2, 3, 4, 5, 6, 7, 8, 9, 10, 11, 12, 13, 14, 15, 16, 17, 18, 19, 20, 21, 22, 23], "kicked_atoms": [51, 60], "direction_of_the_kick": [0, 0, 1], "moves_of_over_0.2_Å_by_the_end_of_the_trial_at_1.689_eV": {"Al 51": [0.17, 0.27, 2.34], "Al 54": [0.02, -0.09, 0.21], "H 60": [0.06, -0.17, -0.4], "H 61": [-0.47, -0.48, 3.3], "H 62": [0.01, -0.13, 3.16]}}, "run_times": ["r²SCAN relaxation in VASP (64 atoms): 483 s on 32 vCPUs (AMD EPYC).", "single point in VASP (r²SCAN), 11 runs (60 to 64 atoms): 133 to 631 s each on 32 vCPUs (AMD EPYC).", "single points of a free atom or molecule in VASP, in several spin states (r²SCAN), 8 runs (2 to 4 atoms): 27 to 129 s each on 16 vCPUs (AMD EPYC, Intel Xeon).", "a leg of a r²SCAN trajectory in VASP, 7 runs (64 atoms): 1,090 to 3,807 s each on 32 vCPUs (AMD EPYC, Intel Xeon).", "single points in VASP (r²SCAN, r²SCAN+rVV10, PBEsol, RPBE), 2 runs (62 to 64 atoms): 211 to 271 s each on 32 vCPUs (AMD EPYC).", "single points of a free atom or molecule in VASP, in several spin states (r²SCAN, r²SCAN+rVV10, PBEsol, RPBE) (2 atoms): 38 s on 16 vCPUs (AMD EPYC).", "r²SCAN single point in VASP, with Bader's charges by critic2 (64 atoms): 156 s on 32 vCPUs (AMD EPYC)."]}